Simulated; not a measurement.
{"formula": "Sr9H14O2", "space_group": "P-3", "property": "electric field gradients and quadrupole couplings", "method": {"name": "r²SCAN", "program": "dft", "known_error": "In our tests on 74 crystals, 83 quadrupole couplings of various elements lay typically 10% from the measured ones, and within 25% four times in five, though small ones can be far off."}, "notes": ["The gradients are for atoms at rest. Vzz is the tensor's principal value of largest size. A coupling is the size of eQVzz/h, for the isotope's tabulated quadrupole moment Q (Stone, IAEA, INDC(NDS)-0833, 2021). A site's number counts its element's sites in the structure's order.", "Our tests had no ²H. Where water or a CH₃, NH₃ or NH₄ group turns, a measured coupling is an average, and can be far smaller.", "The remaining notes are on the crystal's structure and ground state.", "The gap in r²SCAN is typically 20 to 30% too narrow, by our tests."], "values": {"sites": {"Sr1": {"Vzz_1e21_V_per_m2": -1.05, "asymmetry": 0.0, "isotope": "87Sr", "quadrupole_coupling_size_MHz": 7.74, "highest_NQR_line_MHz": 1.29}, "Sr2": {"Vzz_1e21_V_per_m2": -4.78, "asymmetry": 0.0, "isotope": "87Sr", "quadrupole_coupling_size_MHz": 35.3, "highest_NQR_line_MHz": 5.88}, "Sr3": {"Vzz_1e21_V_per_m2": -9.04, "asymmetry": 0.58, "isotope": "87Sr", "quadrupole_coupling_size_MHz": 66.7, "highest_NQR_line_MHz": 10.8}, "O": {"Vzz_1e21_V_per_m2": 0.23, "asymmetry": 0.0, "Vzz_axis": "along c (towards a neighbouring Sr)", "isotope": "17O", "quadrupole_coupling_size_MHz": 0.143, "highest_NQR_line_MHz": 0.043}, "H1": {"Vzz_1e21_V_per_m2": -0.008, "asymmetry": 0.0, "isotope": "2H", "quadrupole_coupling_size_MHz": 0.0005, "highest_NQR_line_MHz": 0.0004}, "H2": {"Vzz_1e21_V_per_m2": 0.093, "asymmetry": 0.78, "isotope": "2H", "quadrupole_coupling_size_MHz": 0.0065, "highest_NQR_line_MHz": 0.0061}, "H3": {"Vzz_1e21_V_per_m2": 0.069, "asymmetry": 0.64, "isotope": "2H", "quadrupole_coupling_size_MHz": 0.0047, "highest_NQR_line_MHz": 0.0043}}}, "structure": {"cell": {"a": 7.24, "c": 10.14}, "sites": [["Sr", "1a", 0, 0, 0], ["Sr", "2d", "1/3", "2/3", 0.0276], ["Sr", "6g", 0.0463, 0.3491, 0.3374], ["O", "2d", "1/3", "2/3", 0.2565], ["H", "2c", 0, 0, 0.2532], ["H", "6g", 0.0339, 0.6825, 0.9097], ["H", "6g", 0.0513, 0.3699, 0.5894]], "relaxed_in": "r²SCAN", "starting_structure": "a calculated one from the Alexandria database"}, "ground_state": {"method": "r²SCAN", "program": "dft", "energy_above_hull_meV_per_atom": 45, "magnetic_order": "none"}, "notes_on_the_results": {"notes": ["By Löwdin's projections, O's p orbital along the axis of Vzz holds 1.66 electrons, and the two across it 1.66 each on average. These counts move charge from anions to cations, so they compare only between sites with like neighbours, and to about 0.03 electron. In our tests an imbalance of under 0.2 electron followed the gradient poorly."]}, "run_times": {"this_property": ["r²SCAN single point with electric field gradients (25 atoms, 81 k-points): 7 s on 16 vCPUs (Intel Xeon).", "r²SCAN single point (25 atoms, 81 k-points): 11 s on 16 vCPUs (Intel Xeon).", "Together these used 4.8 vCPU-minutes."]}}